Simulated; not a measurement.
{"formula": "Sr2TiSnO6", "space_group": "Fm-3m", "property": "band gap under pressure", "method": {"name": "r²SCAN, from cells of slightly less and more volume with the shape and atoms relaxed, at 0 K", "program": "dft", "known_error": "In our tests of r²SCAN on nine mostly stiff crystals without moments, the gap's dE/d ln V was on average 1.0 eV from the measured one and its dE/dP 7 meV per GPa, though a soft crystal's error per GPa can be many times that."}, "notes": ["The slopes leave out spin–orbit coupling, which can change them.", "The remaining notes are on the crystal's structure and ground state.", "In a wide-gap oxide of Ti, V, Nb, Ta, Mo or W, the gap in r²SCAN is typically 0 to 15% below the measured edge of absorption, by our tests."], "structure": {"cell": {"a": 7.968}, "sites": [["Sr", "8c", 0.25, 0.25, 0.25], ["Ti", "4a", 0, 0, 0], ["Sn", "4b", 0.5, 0.5, 0.5], ["O", "24e", 0.2445, 0, 0]], "relaxed_in": "r²SCAN", "starting_structure": "a calculated one from the Materials Project"}, "values": {"gap_slope_with_pressure_meV_per_GPa": 26.1, "gap_slope_with_log_volume_eV": -4.63, "least_direct_gap_slope_with_log_volume_eV": -4.58, "hydrostatic_bulk_modulus_GPa": 177}, "ground_state": {"method": "r²SCAN", "program": "dft", "energy_above_hull_meV_per_atom": 16, "band_gap_eV": 3.57, "band_gap_with_spin_orbit_eV": 3.57, "magnetic_order": "none"}, "notes_on_the_results": {"notes": ["With 2% less and more volume (steps of 0.02 in ln V), and the shape and atoms relaxed, the pressure changes by +3.71 and −3.39 GPa, which is a bulk modulus of 177 GPa.", "The r²SCAN gap changes by +93 meV when squeezed and by −92 meV when stretched, so dE/d ln V is −4.63 eV and dE/dP is 26.1 meV per GPa.", "The least direct gap changes by +92 meV when squeezed and by −91 meV when stretched, so its dE/d ln V is −4.58 eV and its dE/dP is 25.8 meV per GPa."]}, "run_times": {"this_property": ["r²SCAN relaxation in a fixed cell, 3 runs (10 atoms, 7×7×7 k-mesh): from 11 s (1 step) to 13 s (2 steps) on 4 vCPUs (Intel Xeon), summing to 35 s.", "r²SCAN single point with band energies, 3 runs (10 atoms, 4×4×4 k-mesh): from 8 s (bands at 21 k-points) to 8 s (bands at 23 k-points) on 4 vCPUs (Intel Xeon), summing to 24 s.", "Together these used 3.9 vCPU-minutes."]}}